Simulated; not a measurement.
{"formula": "Rb2Sc2Sb2S", "space_group": "I4/mmm", "property": "plasma frequency and Fermi velocity", "method": {"name": "r²SCAN+rVV10", "program": "The DFT code and BoltzTraP2 26.3.1", "known_error": "In our tests on 28 metals, its plasma frequencies missed the measured ones by 13% in the median and were mostly too high, most of all in the magnets Fe and FeSn, at 1.7 and 2.6 times the measured."}, "notes": ["BoltzTraP2 interpolated the bands from 108 irreducible k-points. The sums over the Fermi surface are at 300 K, without spin–orbit coupling. The plasma frequency is Drude's, unscreened. All electrons are taken to have one mean free path λ, which isn't calculated. Correlations that make electrons heavier are left out."], "caution": "Some of these results are doubtful; see the notes after them.", "values": {"plasma_frequency_eV": 1.33, "rms_fermi_velocity_1e5_m_per_s": 3.25, "resistivity_times_mean_free_path_1e-16_ohm_m2": 95.7, "lowest_plasma_frequency_eV": 1.1, "highest_plasma_frequency_eV": 1.43, "resistivity_times_mean_free_path_along_best_axis_1e-16_ohm_m2": 89.7, "resistivity_times_mean_free_path_along_worst_axis_1e-16_ohm_m2": 110}, "structure": {"cell": {"a": 4.924, "c": 18.251}, "sites": [["Rb", "4e", 0, 0, 0.1815], ["Sc", "4c", 0, 0.5, 0], ["Sb", "4e", 0, 0, 0.3955], ["S", "2a", 0, 0, 0]], "relaxed_in": "r²SCAN+rVV10", "starting_structure": "a calculated one from the Alexandria database"}, "ground_state": {"method": "r²SCAN+rVV10", "program": "dft", "energy_above_hull_meV_per_atom": 0, "magnetic_order": "none"}, "notes_on_the_results": {"notes": ["The plasma frequency is 1.43 eV in the ab plane and 1.10 along c, with a root mean square of 1.33. On their own k-mesh, these sums have 0.20 states per eV and atom at the Fermi level.", "The resistivity times λ is 89.7 × 10⁻¹⁶ Ω m² in the ab plane and 110 along c, with a harmonic mean of 95.7.", "In this method it has few carriers, whose number rests on a slight overlap of the bands, so these figures are only rough."]}, "run_times": {"this_property": ["r²SCAN+rVV10 single point with band energies (7 atoms, 243 k-points, bands at 46 k-points): 15 s on 4 vCPUs (Intel Xeon).", "r²SCAN+rVV10 single point with band energies, 2 runs (7 atoms, 243 k-points): 9 s (bands at 108 k-points) and 10 s (bands at 320 k-points) on 16 vCPUs (Intel Xeon).", "BoltzTraP2, band interpolation and Boltzmann transport, 2 runs (7 atoms, 3 bands): 2 s (46 irreducible k-points) and 2 s (108 irreducible k-points) on 4 vCPUs (AMD EPYC).", "Together these used 6.3 vCPU-minutes."]}}